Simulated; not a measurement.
{"formula": "BaSiF6", "space_group": "R-3m", "property": "surface energy and band edges", "of": {"face": "(1 0 -1 0)", "termination": "F (out of 3 F), with 2 F (out of 3 F) at 0.68 Å and BaSi at 1.37 Å beneath it as cut"}, "method": {"name": "r²SCAN on a slab, with HSE06 for the band edges that are marked so", "program": "dft", "known_error": "In our tests on ten faces, ionisation energies were on average 0.4 eV off in HSE06 and 0.8 in r²SCAN, and up to 1.1 and 1.7 too low (MgO), and seven faces' affinities 0.3 and 0.4 eV off on average, and up to 0.9 and 1.2; the surface energy is untested."}, "notes": ["The band edges are the crystal's own, and leave out the face's states in the gap.", "The cut isn't flat, but goes round some atoms.", "The cut breaks 15.9 Ba–F (2.79 Å) bonds per nm², for the two new faces together.", "The slab is bare and stoichiometric. A learned potential (PET-OMat) chose its cut and starting positions, from which r²SCAN relaxed it, with its middle held. A reconstruction may have been missed.", "The remaining notes are on the crystal's structure and ground state.", "The gap of a halide in r²SCAN is typically 25 to 35% too narrow, by our tests."], "caution": "Some of these results are doubtful; see the notes after them.", "structure": {"cell": {"a": 7.199, "c": 6.981}, "sites": [["Ba", "3a", 0, 0, 0], ["Si", "3b", 0, 0, 0.5], ["F", "18h", 0.1099, 0.8901, 0.643]], "relaxed_in": "r²SCAN", "starting_structure": "a measured one from the Crystallography Open Database", "slab": {"atoms": 64, "thickness_A": 16.6, "surface_cell": {"a": 6.98, "b": 7.2, "gamma": 90.0}}}, "values": {"surface_energy_J_per_m2": 0.4, "ionisation_energy_eV": 9.36, "electron_affinity_eV": 0.57, "ionisation_energy_hse06_eV": 10.52, "electron_affinity_hse06_eV": 0.35, "gap_at_face_eV": 7.94, "filled_surface_states_above_valence_top_eV": 0.43, "empty_surface_states_below_conduction_bottom_eV": 0.42, "tensile_surface_stress_averaged_over_directions_N_per_m": 0.7, "outer_atoms_move_out_from_slab_middle_A": {"F": -0.04}}, "ground_state": {"method": "r²SCAN", "program": "dft", "energy_above_hull_meV_per_atom": 0, "magnetic_order": "none"}, "notes_on_the_results": {"notes": ["The lowest of the face's empty states lies only 0.99 eV under the vacuum level, and so may reach well outside the face.", "The gap is wider than any in our tests, so the band edges may be off by more than in those."]}, "run_times": {"this_property": ["The learned potential PET-OMat, first guess at the structure, which DFT may not use (8 atoms): 9 s on 4 vCPUs (AMD EPYC).", "The learned potential PET-OMat, screening and relaxations of candidate slabs, 3 runs (at most 128 atoms): from 55 s (1 face) to 7.8 min (12 faces) on 16 vCPUs, summing to 9.8 min.", "r²SCAN relaxation in a fixed cell, 6 runs (cell with vacuum): from 11 s (24 atoms, 12 k-points, 5 steps) to 26 s (64 atoms, 9 k-points, 5 steps) on 16 vCPUs (AMD EPYC), summing to 1.9 min.", "r²SCAN single point, 8 runs: from 9 s (8 atoms, 140 k-points) to 39 s (40 atoms, 4 k-points, cell with vacuum) on 4 vCPUs (AMD EPYC), summing to 2.9 min.", "r²SCAN single point, 4 runs (cell with vacuum): from 18 s (40 atoms, 20 k-points) to 20 s (48 atoms, 15 k-points) on 16 vCPUs (AMD EPYC), summing to 76 s.", "r²SCAN single point with band energies, 3 runs (cell with vacuum): from 30 s (48 atoms, 15 k-points, bands at 22 k-points) to 37 s (64 atoms, 9 k-points, bands at 16 k-points) on 16 vCPUs (AMD EPYC), summing to 1.7 min.", "r²SCAN single point with band energies, 2 runs (8 atoms, bands at 1 k-point): 5 s (80 k-points) and 7 s (54 k-points) on 4 vCPUs (AMD EPYC).", "HSE06 single point (8 atoms, 54 k-points): 5 s on 16 vCPUs (AMD EPYC).", "HSE06 single point, 3 runs (cell with vacuum): from 79 s (24 atoms, 6 k-points) to 7.9 min (40 atoms, 4 k-points) on 16 vCPUs (AMD EPYC), summing to 13 min.", "Together these used 7.7 vCPU-hours.", "These runs were for 3 cuts of its faces together."]}}